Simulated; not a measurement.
{"formula": "Cs3FeS3", "space_group": "Cmce", "property": "altermagnetism and spin splitting", "method": {"name": "r²SCAN+rVV10", "program": "dft", "known_error": "Its classing of a given order agreed with a second analysis for all 137 antiferromagnets in our tests, so it is as sure as the calculated order and structure."}, "notes": ["The remaining notes are on the crystal's structure and ground state.", "Without a U, the gap in r²SCAN+rVV10 of a compound with moments on an open d shell can be several times too narrow.", "r²SCAN+rVV10 can choose the wrong magnetic order, or give one to a crystal that really has none."], "structure": {"cell": {"a": 19.239, "b": 7.23, "c": 13.375}, "sites": [["Cs", "8f", 0, 0.1191, 0.1907], ["Cs", "16g", 0.1775, 0.1429, 0.8756], ["Fe", "8d", 0.4239, 0, 0], ["S", "8f", 0, 0.2177, 0.4422], ["S", "16g", 0.1422, 0.1249, 0.6216]], "relaxed_in": "r²SCAN+rVV10", "starting_structure": "a calculated one from the Materials Project"}, "values": {"is_altermagnet": false, "largest_spin_moment_within_a_sphere_μB": 3.49, "best_other_order_less_best_altermagnet_meV_per_magnetic_atom": -149}, "ground_state": {"method": "r²SCAN+rVV10", "program": "dft", "energy_above_hull_meV_per_atom": 0, "magnetic_order": "antiferromagnetic"}, "notes_on_the_results": {"notes": ["In the calculated order, spins are opposed in all of the Fe–Fe pairs at 2.93 Å. The real crystal's pattern can be another.", "It isn't an altermagnet, since a translation takes one spin's atoms to the other's, which makes the two spins' bands the same at every k-point. Of the orders that were searched, the best altermagnet lies 149 meV per Fe higher. That compares the best order of each sort on the structure and k-points of the search's rougher runs, and so leaves out what each gains by relaxing."]}}